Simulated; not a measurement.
{"title": "A matched pair for the selective deposition of Ni: NiCp₂, with aniline as the inhibitor, on Cu(111) and on SiOCH", "precursor": "NiCp₂ [bis(cyclopentadienyl)nickel]", "inhibitor": "aniline", "co-reactant": "H₂ [hydrogen]", "series": ["Selective deposition: each precursor, after aniline, on two surfaces. The first is bare Cu(111), and the second is methylated amorphous SiO₂ (a model of SiOCH), with 2.8 Si–CH₃ and 1.4 OH per nm²"], "method": "Plane-wave PAW DFT, on periodic slabs. Learned potentials quenched any glass and proposed the poses and paths, and r²SCAN+rVV10 refined the lowest, so it gives the structures, bond lengths and charges. The other functionals' energies are single points on those structures, with hybrids only where the slab has a gap. A lower pose or path may exist, and only a few sorts of first reaction were searched. On a layer those were up to three sorts at what is left of the surface, and one attack on the inhibitor.", "known_errors": "Such calculations failed our test of whether they predict a measured selectivity. A kinetic rule, which we fixed beforehand, turned their energies into a call of growth on one surface, on the other, or with no selectivity. It was right for 22 of 50 published cases (44%), where always saying “no selectivity” is right for 25. Of the 25 selective cases it got 6 and had 3 backwards, and it called 9 of the other 25 selective. Where all the functionals agreed it was right for 19 of 38. On 24 further cases it got 11, as does that same guess. This tests the slabs, the energies and that rule together, and says nothing of any one energy's accuracy. The simpler comparisons of rates that are given here weren't tested themselves, and neither they nor the methods' agreement should be read as a forecast of whether or where a film grows. Each surface is one small, ideal patch, which is taken to stay as it is. A rate is that of the most reactive site that was found, however scarce, so a face with few such sites can seem as reactive as one with many. Steps, grain boundaries, dirt, later reactions, the precursor's decomposition in the gas and the growth of nuclei are left out, so a ratio of first steps' rates isn't a film's selectivity. This method's transition states missed our check against measurements: r²SCAN+rVV10 put 18 of 19, mostly of small molecules on silicon and metals, lower against the gas than experiments do, and was off by 0.38 eV on average (76% of their mean size, or 3.7 decades in a rate at 250 °C), and rev-vdW-DF2 by 0.30 eV (59%). A second check judged r²SCAN+rVV10's mean errors by pass marks that we fixed beforehand. Its measurements are mostly of small molecules, and its desorptions mostly of weakly bound ones, near 200 K. The 55 free-energy barriers to desorption from metals were 22% off, mostly too high, which passes, but is no better than guessing one value for all (rev-vdW-DF2 was 30% off, mostly too low, and misses). Without Au and Ag r²SCAN+rVV10's error is 32%, which would miss. The 31 on bare oxides and graphite were 18% off, which passes (rev-vdW-DF2 was 29% off, and misses). The 20 prefactors of desorption were 1.5 decades off, mostly too high, which only just passes, but is no better than guessing one value for all. The 16 free-energy barriers to a first reaction on metals were 26% off, mostly too low, which misses (rev-vdW-DF2 was 26% off, mostly too low, and misses). The 14 free-energy barriers to a layer's decomposition on metals were 51% off, mostly too high, which misses, and is no better than guessing one value for all (rev-vdW-DF2 was 50% off, and misses). The worst was four times too high, in a perfect layer that left its fragments no free site, and 3 more layers gave no value. The 10 chances that a precursor reacts at a collision were 4.2 decades off, too high in 8, which misses, and is no better than guessing one value for all (rev-vdW-DF2 was 4.0 decades off, too high in 8, and misses). About half of those references are our estimates from the dose that saturates a face, whereas the calculation is for its best site. The 12 chances that H₂ or CH₄ reacts at a collision with a metal were 1.6 decades off, too high in 12, which passes (rev-vdW-DF2 was 1.0 decades off, too high in 10, and passes). The 43 full layers' densities were 27% off, which misses. On metals the outcome was right for 42 of 43 molecules that react on heating, and 18 of 27 that leave whole, which misses. Another 5 of its slowest cases hadn't ended. No rate was checked for a precursor of Mo, Ru or Hf, on a native oxide, or for any precursor on a layer. The SiOCH slab may not be in its lowest form. ", "definitions": "Energies are electronic ones, in eV, with no zero-point term. A binding energy, a top and a reaction energy count from the surface and the molecule apart, and are negative where they lie lower. A reaction's top is its highest saddle, or what stands in for one, and its products may lie higher still. Its barrier is that top above the whole molecule's bound state, as it's given. No barrier was searched between that state and the gas or a path's start, so the desorption barrier is taken as the binding's size. A reaction's values are those of the site where its path was followed, and its product may lie lower at another. A table of the fastest reaction's rates takes each method's own fastest at each temperature. But on a layer each reaction's way in from the gas was followed too, and gives the top where it's the harder step. A layer's loss counts from the intact layer, with any co-reactant apart. It's that of one of the better-held molecules, so a weaker one may go sooner, and the last ones later. A method that has no value for it is given r²SCAN+rVV10's in the fates. Those and the uptakes are a freshly dosed layer's, before any co-reactant. A star marks what is bound to the surface, and ·H a molecule or ligand that has taken up a hydrogen.", "rates": {"about": "Rates are by transition-state theory, from each named method's energies on r²SCAN+rVV10's structures, with a value for each temperature. The spread is the range of the methods' logarithms. rev-vdW-DF2 and optB88-vdW are close kin, so their agreement shows little. Gases are ideal, with their translation, rigid rotation, symmetry number and spin. Calculated vibrations are r²SCAN+rVV10's harmonic ones, of the whole molecule and of the surface's light atoms that it engages. A small imaginary one counts as real, and any under 50 cm⁻¹ is raised to that. Estimated vibrations come from a rule of ours, which turns a gas's rigid motions into soft vibrations and is fitted to calculated ones, so their prefactors are only typical ones. On 919 calculated states, most of them outside that fit, it misses the free energy's thermal part by 12% on average (about 13-fold in a rate at 280 °C), and by far more with bulky ligands, so it's shifted to match a like calculated state where there is one. For a bulky precursor that is bonded or reacting on an insulator's layer, that shift instead comes from fits of ours to how tightly its structure is held, made on about 4,000 calculated states. With each face left out in turn, they miss those states' thermal part by 5% on average (about threefold in a rate at 250 °C). They're less sure in the most crowded states, and at a top that is no saddle. On a conductor's layer the same fits are used, and are less sure, since they were made on insulators. They're corrected there by half of their mean miss on the clean face, for that precursor or else for others. Every site is taken to cover 0.2 nm², to match the calculated one, to ignore its neighbours and to trap each molecule that strikes it while it's empty. Desorption follows from that by detailed balance. “At once” marks a constant over kT/h, about 10¹³ s⁻¹, where this theory fails and no spread is given. A reaction's rate is how fast an unreacted site is converted for good, if that were its only reaction. A product can fall back until its by-product leaves, or until a further step uses it up, which is assumed to take a second. Only the time that a site spends unreacted is counted, so a rate can exceed that step's. A layer's group that leaves as a molecule counts as lost only once it's in the gas. An H atom that splits off an arriving molecule on a metal is assumed not to return. The rate includes the wait for a molecule, so it can't exceed the collisions, and methods that all reach that limit may still differ on the barrier. Tunnelling, other conformers and a weakly bound molecule's free gliding are left out, so the spread isn't the whole error. These are single steps on an ideal face, and not rates of growth.", "celsius": [150, 250, 350], "pressures_Pa": {"precursor": 10, "inhibitor": 100, "co-reactant": 100}}, "surfaces": {"Cu(111)": {"is": "bare Cu(111)", "work_function_eV": {"r²SCAN+rVV10": 4.93}}, "SiOCH": {"is": "methylated amorphous SiO₂ (a model of SiOCH), with 2.8 Si–CH₃ and 1.4 OH per nm²", "note": "This is one patch of 1.5 nm² of one glass, whose sites differ from each other and from other patches'. It has strained small rings, and hollows about 5 Å deep. Its methyls are all on top, where a real low-k film also has them inside, and often pores.", "slab's_band_edges_from_the_vacuum_eV": {"r²SCAN+rVV10": {"highest_filled": -7.73, "lowest_empty": -1.43}, "HSE06-D3(BJ)": {"highest_filled": -8.57, "lowest_empty": -1.24}}}}, "precursor_on_the_clean_surfaces": {"SiOCH": {"cell": "1.45 nm², 109 atoms before the gas, 1×1 k-points and 540 eV", "whole_molecule": {"held_by": "no bond or hydrogen bond, going by distances", "shortest_distances_Å": {"its Ni to the face's H": 2.75}, "bader_charge_of_the_bound_molecule_e": 0.03, "binding_energy_eV": {"r²SCAN+rVV10": -0.64, "rev-vdW-DF2": -0.55, "optB88-vdW": -0.79, "HSE06-D3(BJ)": -0.7, "ωB97M-V": -0.69, "spread": "0.24 eV (38%)"}, "vibrations": "calculated", "desorption": {"log10_prefactor_per_second_at_250_C": 16.4, "log10_rate_constant_per_second": {"r²SCAN+rVV10": [10.2, 11.4, 12.2], "rev-vdW-DF2": [11.3, 12.3, 12.9], "optB88-vdW": [8.4, 9.9, 11.0], "HSE06-D3(BJ)": [9.5, 10.8, 11.7], "ωB97M-V": [9.6, 10.9, 11.8], "spread": [2.9, 2.4, 1.9]}}}, "fastest_reaction_by_r²SCAN+rVV10_at_250_C": {"equation": "O–H* + NiCp₂ → O–Ni(C₅H₅)* + CpH", "sort": "exchange of its C₅H₅ with the face's O–H", "lengths_at_its_top_Å": {"O–H, parting": 1.34, "H–C, forming": 1.3, "Ni–O, forming": 1.97}, "reaction_energy_with_the_by_product_in_the_gas_eV": {"r²SCAN+rVV10": 0.47, "rev-vdW-DF2": 0.4, "optB88-vdW": 0.21, "HSE06-D3(BJ)": 0.28, "ωB97M-V": 0.31, "spread": "0.26 eV (55%)"}, "the_same_with_the_product_settled_to_a_lower_form_which_the_rates_do_not_use_eV": {"r²SCAN+rVV10": 0.35, "rev-vdW-DF2": 0.29, "optB88-vdW": 0.05, "HSE06-D3(BJ)": 0.14, "ωB97M-V": 0.16, "spread": "0.30 eV (86%)"}, "desorption_barrier_of_the_by_product_eV": {"r²SCAN+rVV10": 0.68, "rev-vdW-DF2": 0.53, "optB88-vdW": 0.71, "HSE06-D3(BJ)": 0.58, "ωB97M-V": 0.62, "spread": "0.18 eV (26%)"}, "vibrations": "calculated", "log10_prefactor_per_second_at_250_C": 11.9}}}, "inhibitor_on_the_clean_surfaces": {"Cu(111)": {"cell": "0.88 nm², 64 atoms before the gas, 4×4 k-points and 510 eV", "whole_molecule": {"held_by": "1 bond between its N and the face's Cu", "shortest_distances_Å": {"its N to the face's Cu": 2.21}, "bader_charge_of_the_bound_molecule_e": 0.06, "binding_energy_eV": {"r²SCAN+rVV10": -1.18, "rev-vdW-DF2": -0.86, "optB88-vdW": -0.96, "spread": "0.32 eV (27%)"}, "vibrations": "calculated", "desorption": {"log10_prefactor_per_second_at_250_C": 17.2, "log10_rate_constant_per_second": {"r²SCAN+rVV10": [4.3, 6.8, 8.4], "rev-vdW-DF2": [8.1, 9.8, 11.0], "optB88-vdW": [6.9, 8.9, 10.2], "spread": [3.8, 3.0, 2.6]}}}, "fastest_reaction_by_r²SCAN+rVV10_at_250_C": {"equation": "aniline → NHPh* + H*, by N–H scission", "doubts": ["Some of these results are doubtful; see the notes after them."], "sort": "scission of its N–H bond", "lengths_at_its_top_Å": {"N–H, parting": 1.62}, "bader_charge_of_the_gas's_atoms_at_its_end_e": -0.78, "vibrations": "calculated", "log10_prefactor_per_second_at_250_C": 12.5, "notes_on_the_results": {"doubts": ["By r²SCAN+rVV10 at 250 °C its H could return within a second, so its rate holds only if that H is carried off.", "Its reaction energy is that of a lower form of the product, to which no way was calculated."]}}, "other_reactions": [{"equation": "aniline → C₆H₆N* + H*, by C–H scission"}]}, "SiOCH": {"cell": "1.45 nm², 109 atoms before the gas, 1×1 k-points and 540 eV", "whole_molecule": {"held_by": "1 hydrogen bond between its N and the face's H and 1 hydrogen bond between its H and the face's O", "shortest_distances_Å": {"its N to the face's H": 1.87, "its H to the face's O": 2.24}, "bader_charge_of_the_bound_molecule_e": 0.06, "binding_energy_eV": {"r²SCAN+rVV10": -0.93, "rev-vdW-DF2": -0.91, "optB88-vdW": -1.13, "HSE06-D3(BJ)": -1.05, "ωB97M-V": -0.98, "spread": "0.22 eV (24%)"}, "vibrations": "calculated", "desorption": {"log10_prefactor_per_second_at_250_C": 17.6, "log10_rate_constant_per_second": {"r²SCAN+rVV10": [7.8, 9.7, 10.9], "rev-vdW-DF2": [8.1, 9.9, 11.1], "optB88-vdW": [5.4, 7.8, 9.3], "HSE06-D3(BJ)": [6.3, 8.5, 9.9], "ωB97M-V": [7.2, 9.2, 10.5], "spread": [2.7, 2.1, 1.8]}}}, "fastest_reaction_by_r²SCAN+rVV10_at_250_C": {"equation": "aniline → NHPh* + H*, by N–H scission, opening one of the face's Si–O bonds", "doubts": ["Some of these results are doubtful; see the notes after them."], "sort": "scission of its N–H bond", "lengths_at_its_top_Å": {"N–H, parting": 1.48, "O–Si, parting": 1.95, "H–O, forming": 1.08, "N–Si, forming": 1.84}, "bader_charge_of_the_gas's_atoms_at_its_end_e": -0.11, "vibrations": "calculated", "log10_prefactor_per_second_at_250_C": 12.2, "notes_on_the_results": {"doubts": ["By r²SCAN+rVV10 at 250 °C its product mostly falls back, so its rate rests on the assumed further step, and would be higher if that is quicker."]}}, "other_reactions": [{"equation": "OH* + aniline → NHPh* + H₂O", "r²SCAN+rVV10": {"reaction_energy_with_the_by_product_in_the_gas_eV": 0.24}}]}}, "inhibitor_layers": {"Cu(111)": {"form": "a layer of C₆H₆N from aniline, held by N–Cu bonds (aniline → C₆H₆N* + ½ H₂)", "height_Å": 6.4, "bonds_to_the_face": {"N–Cu": {"for_each_molecule": 2.0, "mean_Å": 2.04}}, "share_of_the_face_hidden_from_above": 1.0, "widest_opening_from_above_Å": 0.1, "widest_opening_with_one_missing_Å": 1.8, "energy_of_adding_the_first_eV": {"r²SCAN+rVV10": -0.46, "rev-vdW-DF2": -0.1, "optB88-vdW": -0.18, "spread": "0.36 eV (78%)"}, "notes_on_the_results": {"doubts": ["At 200 °C, with the inhibitor at 100 Pa and what it gives off at 0.1 Pa, this layer's free energy is about 1.2 eV a cell above that of the clean face, by r²SCAN+rVV10 and a lone molecule's thermal terms. So it would fill only with more of the inhibitor, or less of that gas."]}}, "SiOCH": {"form": "a layer of C₆H₆N and H from aniline, held by N–Si bonds, in which each molecule has opened one of the face's own bonds (aniline → C₆H₆N* + H*)", "doubts": ["Some of these results are doubtful; see the notes after them."], "height_Å": 5.3, "bonds_to_the_face": {"N–Si": {"for_each_molecule": 1.0, "mean_Å": 1.73}}, "hydrogen_bonds": {"the face's O–H to its N": {"for_each_molecule": 0.2, "mean_Å": 1.81}}, "share_of_the_face_hidden_from_above": 0.88, "widest_opening_from_above_Å": 2.2, "widest_opening_with_one_missing_Å": 3.1, "face's_protons_left_in_the_cell": {"O–H": 8}, "energy_of_adding_the_first_eV": {"r²SCAN+rVV10": -0.95, "rev-vdW-DF2": -0.88, "optB88-vdW": -1.04, "HSE06-D3(BJ)": -1.04, "ωB97M-V": -0.98, "spread": "0.16 eV (17%)"}, "notes_on_the_results": {"doubts": ["By r²SCAN+rVV10 this form wouldn't be taken up in 100 s at 100 Pa and then stay for a second, between 100 and 300 °C, so the layer may not form.", "Its first molecule's energy is -0.95 eV in r²SCAN+rVV10, where the separate calculation of its reactions on the clean face gave -0.54, at another site or in another pose or cell.", "The layer with a hole lies 0.5 eV above the best packing of as many molecules, and one of its face's atoms is 3.3 Å from its place on the clean face. So the hole may be more reactive than a site that was never filled."]}}}, "precursor_on_a_full_layer": {"Cu(111)": {"note": "These take the layer as given, though r²SCAN+rVV10 doesn't show it to stay at 350 °C.", "not_searched": ["The products of scission of its Ni–C₅H₅ bond didn't keep their bonds as DFT relaxed them."], "whole_molecule": {"held_by": "no bond or hydrogen bond, going by distances", "shortest_distances_Å": {"its H to an inhibitor's H": 2.11}, "height_of_its_Ni_above_the_undisturbed_layer's_highest_heavy_atom_Å": 3.7, "bader_charge_of_the_bound_molecule_e": 0.05, "binding_energy_eV": {"r²SCAN+rVV10": -0.41, "rev-vdW-DF2": -0.37, "optB88-vdW": -0.54, "spread": "0.17 eV (41%)"}, "vibrations": "estimated", "desorption": {"log10_rate_constant_per_second": {"r²SCAN+rVV10": ["at once", "at once", "at once"], "rev-vdW-DF2": ["at once", "at once", "at once"], "optB88-vdW": [11.6, 12.6, "at once"]}}}}, "SiOCH": "It wasn't calculated, since this layer isn't shown to stay at any of these temperatures, by any of the methods."}, "precursor_on_a_layer_with_one_molecule_missing": {"Cu(111)": {"note": "These take the layer as given, though r²SCAN+rVV10 doesn't show it to stay at 350 °C.", "not_searched": ["The products of scission of its Ni–C₅H₅ bond didn't keep their bonds as DFT relaxed them."], "whole_molecule": {"held_by": "no bond or hydrogen bond, going by distances", "shortest_distances_Å": {"its H to an inhibitor's C": 2.61}, "height_of_its_Ni_above_the_undisturbed_layer's_highest_heavy_atom_Å": 3.0, "bader_charge_of_the_bound_molecule_e": 0.05, "binding_energy_eV": {"r²SCAN+rVV10": -0.56, "rev-vdW-DF2": -0.52, "optB88-vdW": -0.73, "spread": "0.21 eV (37%)"}, "vibrations": "estimated", "desorption": {"log10_prefactor_per_second_at_250_C": 16.7, "log10_rate_constant_per_second": {"r²SCAN+rVV10": [11.3, 12.4, 13.1], "rev-vdW-DF2": [11.8, 12.8, "at once"], "optB88-vdW": [9.3, 10.8, 11.7], "spread": [2.5, 2.0, null]}}}, "fastest_reaction_by_r²SCAN+rVV10_at_250_C": {"equation": "NiCp₂ → C₁₀H₉Ni* + H*, by C–H scission", "doubts": ["Some of these results are doubtful; see the notes after them."], "sort": "scission of one of its C–H bonds", "lengths_at_its_top_Å": {"C–H, parting": 1.86}, "reaction_energy_eV": {"r²SCAN+rVV10": 1.66, "rev-vdW-DF2": 2.0, "optB88-vdW": 1.83, "spread": "0.34 eV (20%)"}, "vibrations": "estimated", "log10_prefactor_per_second_at_250_C": 9.9, "notes_on_the_results": {"doubts": ["By r²SCAN+rVV10 at 250 °C its H could return within a second, so its rate holds only if that H is carried off."]}}}, "SiOCH": "It wasn't calculated, since this layer isn't shown to stay at any of these temperatures, by any of the methods."}, "run_times": {"about": "Measured hours of all the calculations that this pair draws on, most of which other records share. A card is a GPU.", "programs": ["dft", "dft", "PET-MAD-S 1.6.0", "dft-python", "simple-dftd3 1.7"], "r²SCAN+rVV10": {"core_hours": 1657.05}, "rev-vdW-DF2": {"core_hours": 181.77}, "optB88-vdW": {"core_hours": 173.46}, "HSE06-D3(BJ)": {"core_hours": 10.32, "card_hours": 0.07}, "ωB97M-V": {"core_hours": 62.02, "card_hours": 0.15}, "searches, and other runs": {"core_hours": 637.92, "card_hours": 0.21}}}